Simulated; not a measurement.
{"formula": "SrCa6Rh", "space_group": "C2/c", "property": "Bader charges", "method": {"name": "r²SCAN, with Bader's analysis of the density", "program": "our DFT code", "known_error": "In our tests on over 100 crystals, our DFT code's and VASP's mean charges of an element differed by 0.01 e in the median, and by about 0.3 e at most, in perchlorates, where our DFT code's match a calculation with all the electrons."}, "notes": ["Sites are numbered by element in the order of the structure's list, and are given only where an element's atoms differ by 0.05 e or more.", "A Bader charge is not an oxidation state: in a salt it's usually smaller, and in an alloy it also counts how the atoms share the space.", "Our own script averages the atoms' charges, and gives any maximum of the density on a bond between two like atoms of a non-metal or metalloid to those atoms.", "Electrons between the atoms, as in an electride, count as an atom's unless the density has a maximum there."], "values": {"mean_charges_e": {"Sr": 0.4, "Ca": 0.58, "Rh": -3.86}, "charges_of_unlike_sites_e": {"Ca1": 0.51, "Ca2": 0.54, "Ca3": 0.67}, "mean_basin_volumes_Å3": {"Sr": 44.1, "Ca": 34.1, "Rh": 73.2}}, "structure": {"cell": {"a": 13.873, "b": 6.948, "c": 13.648, "beta": 101.81}, "sites": [["Sr", "4e", 0, 0.0843, 0.25], ["Ca", "8f", 0.0775, 0.4088, 0.8973], ["Ca", "8f", 0.1502, 0.0769, 0.5369], ["Ca", "8f", 0.2136, 0.418, 0.1734], ["Rh", "4c", 0.25, 0.25, 0]], "relaxed_in": "r²SCAN", "starting_structure": "a calculated one from the Alexandria database"}, "ground_state": {"method": "r²SCAN", "program": "our DFT code", "energy_above_hull_meV_per_atom": 14, "magnetic_order": "none"}, "run_times": {"this_property": ["Our DFT code, r²SCAN single point with Bader charges (16 atoms, 147 k-points): 30 s on 16 vCPUs (AMD EPYC)."]}}